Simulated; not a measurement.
{"formula": "CaLaFeMoO6", "space_group": "Pc", "property": "band gap", "method": {"name": "HSE06, without phonons or spin–orbit coupling", "program": "dft", "known_error": "In our tests on 44 magnetic insulators of 3d metals, HSE06 missed the measured gap, mostly an edge of absorption, by 0.7 eV on average, and was usually too wide."}, "notes": ["Those differ slightly, which adds to the error of any difference between the runs, and can by itself fail a check.", "The least direct gap is taken within one spin.", "HSE06's band edges were sought on its k-mesh, at points where the ground state's bands lie at or near their edges, and where its own levels pointed to a narrower gap. So a place that symmetry doesn't fix is usually taken from those bands, and is only rough.", "An atomic sphere holds only a third to three quarters of a 4d or 5d ion's spin.", "Coordinates of k are in the reciprocal axes of the conventional cell.", "The remaining notes are on the crystal's structure and ground state.", "The gap in r²SCAN+U may be too narrow, but a U on Mo or W can also open a gap in a crystal that is really a metal.", "r²SCAN+U can choose the wrong magnetic order, or give one to a crystal that really has none."], "caution": "Some of these results are doubtful; see the notes after them.", "structure": {"cell": {"a": 5.534, "b": 5.641, "c": 9.513, "beta": 124.9}, "sites": [["Ca", "2a", 0, 0.2004, 0], ["La", "2a", 0.4712, 0.2892, 0.4962], ["Fe", "2a", 0.2345, 0.2504, 0.7492], ["Mo", "2a", 0.7338, 0.2493, 0.2478], ["O", "2a", 0.0776, 0.0343, 0.2958], ["O", "2a", 0.3837, 0.4596, 0.1993], ["O", "2a", 0.4875, 0.0373, 0.7067], ["O", "2a", 0.578, 0.2699, 1.0005], ["O", "2a", 0.9038, 0.2242, 0.498], ["O", "2a", 0.9796, 0.4588, 0.7949]], "relaxed_in": "r²SCAN+U (U = 2.5 eV on Fe and 2.7 eV on Mo)", "starting_structure": "a calculated one from the Materials Project"}, "values": {"band_gap_eV": 1.17, "gap_type": "indirect", "valence_top_at": "near k = (0.5, 0.4, 0)", "conduction_bottom_at": "Γ", "least_direct_gap_eV": 1.27, "least_direct_gap_at": "zone-boundary point k = (0.5, 0.5, 0)", "sizes_of_the_largest_moments_within_atomic_spheres_μB": {"Fe": 3.96, "Mo": 0.96}}, "ground_state": {"method": "r²SCAN+U", "program": "dft", "energy_above_hull_meV_per_atom": 17, "band_gap_eV": 0.97, "magnetic_order": "ferrimagnetic"}, "notes_on_the_results": {"notes": ["Both edges belong to the minority spin.", "HSE06 can hold up moments and open a false gap in a compound of a 4d or 5d metal that is really a metal, as many ruthenates and molybdates are."]}, "run_times": {"this_property": ["HSE06 single point with band energies (20 atoms, 36 k-points, bands at 9 k-points, spin-polarised): 2.5 min on 16 vCPUs (Intel Xeon).", "PBEsol+U single point, 2 runs (20 atoms, 12 k-points, spin-polarised): 18 to 21 s each on 4 vCPUs (Intel Xeon).", "PBEsol+U search for the lowest filling of the orbitals (20 atoms, 12 k-points, spin-polarised, light settings): 2.1 min on 4 vCPUs (Intel Xeon Platinum 8488C).", "HSE06 single point with band energies (20 atoms, 36 k-points, bands at 9 k-points, spin-polarised): 7.3 min on 16 vCPUs (AMD EPYC).", "Together these used 2.8 vCPU-hours."]}}